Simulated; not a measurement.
{"formula": "Sr6P3S", "space_group": "P2_1/c", "property": "Bader charges", "method": {"name": "r²SCAN+rVV10, with Bader's analysis of the density", "program": "our DFT code", "known_error": "In our tests on over 100 crystals, our DFT code's and VASP's mean charges of an element differed by 0.01 e in the median, and by about 0.3 e at most, in perchlorates, where our DFT code's match a calculation with all the electrons."}, "notes": ["A Bader charge is not an oxidation state: in a salt it's usually smaller, and in an alloy it also counts how the atoms share the space.", "Our own script averages the atoms' charges, and gives any maximum of the density on a bond between two like atoms of a non-metal or metalloid to those atoms.", "Electrons between the atoms, as in an electride, count as an atom's unless the density has a maximum there."], "caution": "The crystal's structure or ground state is in some doubt; see the notes after the results.", "structure": {"cell": {"a": 7.319, "b": 8.078, "c": 12.961, "beta": 123.58}, "sites": [["Sr", "4e", 0.0937, 0.0686, 0.2494], ["Sr", "4e", 0.2608, 0.69, 0.0795], ["Sr", "4e", 0.3977, 0.1854, 0.0781], ["P", "2a", 0, 0, 0], ["P", "4e", 0.2948, 0.0945, 0.7503], ["S", "2d", 0.5, 0, 0.5]], "relaxed_in": "r²SCAN+rVV10", "starting_structure": "a calculated one from the Alexandria database"}, "values": {"mean_charges_e": {"Sr": 1.36, "P": -2.17, "S": -1.65}, "mean_basin_volumes_Å3": {"Sr": 22.9, "P": 48.1, "S": 37.5}}, "ground_state": {"method": "r²SCAN+rVV10", "program": "our DFT code", "energy_above_hull_meV_per_atom": 115, "magnetic_order": "ferromagnetic", "kind_of_order_is_decided_in_this_method": false}, "notes_on_the_results": {"notes": ["The remaining notes are on the crystal's structure and ground state.", "The magnetic order is undecided, since a rougher run with opposed spins, which are slight within the atomic spheres, ended near or below parallel spins and wasn't followed up. DFT often gives a metal weak moments that the real one lacks, so this one's may not be real."]}, "run_times": {"this_property": ["Our DFT code, r²SCAN+rVV10 single point with Bader charges (20 atoms, 140 k-points, spin-polarised): 1.9 min on 16 vCPUs (AMD EPYC)."]}}